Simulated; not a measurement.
{"formula": "Ba2MnIr3O12", "space_group": "R-3m", "property": "surface energy and work function", "of": {"face": "(1 0 -1 1)", "terminations": ["O, with 2 O at 0.12 Å beneath it as cut", "3 O, with MnIr2 at 0.39 Å beneath it as cut"]}, "method": {"name": "r²SCAN on a slab", "program": "dft", "known_error": "In our r²SCAN tests on four faces of Fe and Ni, work functions were 0.25 to 1.0 eV too low, and Fe's mean surface energy matched measurement; other magnets' are untested."}, "notes": ["The slab was started in the crystal's magnetic order, and no other was tried at the face.", "The surface stress is rough: in our test on one face of a metal, it went from 0.8 to 1.9 N/m with the mesh and the thickness.", "The moments are sizes, for each element's outermost atoms, however deep those lie. Each is within a sphere whose radius is about 0.4 of its atom's shortest bond, so a change in that bond at the face changes the value by that alone.", "The cut breaks 9.5 Ba–O (2.83 to 3.10 Å), 4.7 Ir–O (1.95 Å) and 2.4 Mn–O (1.85 Å) bonds per nm², for the two new faces together.", "The slab's two sides differ, so its energy and stress are their means, and any pair of numbers is in the order of the terminations.", "The slab is bare and stoichiometric. A learned potential (PET-OMat) chose its cut and starting positions, from which r²SCAN relaxed it, with its middle held. A reconstruction may have been missed, and no other thickness was tried.", "The values leave out spin–orbit coupling.", "The remaining notes are on the crystal's structure and ground state.", "Without a U, r²SCAN can turn an insulating oxide or halide with moments into a metal.", "The magnetic orders were compared without spin–orbit coupling, which is strong on Ir, and can change which is lowest.", "r²SCAN can give a metal moments that are too large, or that the real one lacks, and can choose the wrong order."], "caution": "Some of these results are doubtful; see the notes after them.", "values": {"mean_surface_energy_J_per_m2": 1.01, "work_function_eV": [5.5, 5.24], "mean_tensile_surface_stress_averaged_over_directions_N_per_m": -0.1, "outer_atoms_move_out_from_slab_middle_A": [{"O": 0.05}, {"O": {"least": -0.03, "greatest": 0.08}}], "moment_within_spheres_of_topmost_atoms_μB": [{"Ir": 0.57, "Mn": 2.37}, {"Ir": 0.3, "Mn": 2.48}], "their_moment_within_spheres_in_the_crystal_μB": [{"Ir": 0.6, "Mn": 2.39}, {"Ir": 0.6, "Mn": 2.39}]}, "structure": {"cell": {"a": 7.043, "c": 16.964}, "sites": [["Ba", "6c", 0, 0, 0.3524], ["Mn", "3a", 0, 0, 0], ["Ir", "9d", 0.5, 0, 0.5], ["O", "18h", 0.1281, 0.8719, 0.9414], ["O", "18h", 0.1334, 0.8666, 0.2014]], "relaxed_in": "r²SCAN", "starting_structure": "a calculated one from the Alexandria database", "slab": {"atoms": 36, "thickness_A": 11.5, "surface_cell": {"a": 6.96, "b": 6.96, "gamma": 119.3}}}, "ground_state": {"method": "r²SCAN", "program": "dft", "energy_above_hull_meV_per_atom": 53, "magnetic_order": "ferrimagnetic"}, "notes_on_the_results": {"notes": ["Relaxing moves Ba atoms by up to 1.0 Å, so the values are of a face that has rearranged, and may no longer end as it was cut.", "Another cut of this face gives 1.06 J/m², as the mean of its two sides.", "The remaining notes are on the crystal's structure and ground state.", "The Mn ions lie on a symmetry axis and, by a rough count from the net moment, may have their d level partly filled. Uniform strains that split it led to no clearly lower state, but no run started from a Jahn–Teller distortion that alternates from ion to ion. So r²SCAN could have missed a gap that needs such a distortion, or an order of the orbitals or charges.", "Spin–orbit coupling takes the ground state's density of states at the Fermi level from 0.29 to 0.37 per eV per atom."]}, "run_times": {"this_property": ["The learned potential PET-OMat, first guess at the structure, which DFT may not use (18 atoms): 9 s on 4 vCPUs (AMD EPYC).", "The learned potential PET-OMat, screening and relaxations of candidate slabs, 4 runs (at most 96 atoms): from 2.4 min (1 face) to 15 min (12 faces) on 16 vCPUs (AMD EPYC), summing to 31 min.", "r²SCAN relaxation in a fixed cell, 5 runs (spin-polarised, cell with vacuum): from 83 s (36 atoms, 36 k-points, 8 steps) to 11 min (72 atoms, 18 k-points, 11 steps) on 16 vCPUs (AMD EPYC), summing to 26 min.", "r²SCAN single point, 10 runs (spin-polarised): from 51 s (18 atoms, 768 k-points) to 11 min (72 atoms, 40 k-points, cell with vacuum) on 16 vCPUs, summing to 36 min.", "Together these used 25 vCPU-hours.", "These runs were for 5 cuts of its faces together."]}}